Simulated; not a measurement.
{"material": "amorphous Al₂O₃", "defect": "C in place of Al", "method": "These results are calculated by density functional theory, in the hybrid HSE06 unless a key names another functional. The film is modelled by 6 periodic cells, with no surface, which were chosen from 8 for a low energy and a wide gap. First the learned potential PET-MAD-S 1.6 quenched them from the melt at about 60 K/ps, with springs to keep hot anions from pairing. r²SCAN then aged each by keeping whichever of over 100 local disturbances lowered it, and r²SCAN+rVV10 relaxed it to zero stress. Plain r²SCAN then relaxed its atoms once more. Each site is a random Al atom of a cell. The film only relaxes about the defect, and isn't melted or annealed with it, so an impurity that was there during growth may be bonded otherwise. Our plane-wave PAW DFT code relaxed each charge at fixed volume and spin, first in r²SCAN (500 eV) from distorted starts and from the neighbouring charges' structures, and then in HSE06 (450 eV) from the best of those, at the k-point (¼, ¼, ¼), with Γ too for the band edges. Spin–orbit coupling and zero-point motion are left out. Charged cells have Kumagai and Oba's correction, and vertical levels that of Gake et al., both in our own code, with the film's dielectric constants from perturbation theory in r²SCAN, at Γ in one to three of its cells.", "known_error": "In our tests, mostly on vacancies, H and main-group guests in oxides and nitrides, a site's thermodynamic level in HSE06 moved by 0.05 eV in VASP at the same structures (root mean square), by 0.2 in a cell four times as large, and by 0.2 with 60% more starts, which moved a mean of six sites by 0.1. Most hardly moved, and a few by 1 eV or more. Those starts moved HSE06's vertical levels by 0.4 eV, and formation energies in both HSE06 and r²SCAN by 0.2, apart from two sites in Si₃N₄. Where we compared them, HSE06's gaps of such cells lay from about 1.5 eV under measured ones (SiO₂ and AlN) to about 1 over (Nb₂O₅), so whether a level near an edge is in a real film's gap isn't settled.", "check_against_measurements": "In HSE06, eleven vertical levels in amorphous oxides were 0.9 eV from measured absorption, photoemission and detrapping energies (root mean square), which misses our bar of 0.6, though an absorption also has the attraction that these leave out. The error in a change was 1.2 eV, against 2.1 for predicting none. HSE06's thermodynamic levels in two silicate glasses failed against redox potentials in melts: under 80% of pairs were in order, and changes were worse than predicting none. A melt compensates each charge and these cells don't, and the errors follow the defect's charge, by about 1 eV for each unit.", "definitions": "A level is the Fermi level at which two relaxed charges are equal in energy, whatever barrier lies between them. A vertical level keeps the atoms of its first charge, and has no attraction between electron and hole. Each method's edges are its own highest filled and lowest empty levels of the same cell with nothing added. They can be tail states, and they and the film's own traps can lie on the miscoordinated atoms that a fast quench leaves. U is the level at which a charge gains an electron less that at which it loses one. It is given only at sites where every carrier is on or beside the defect, and the spin on the C changes in both steps with no bond between anions made or broken, so its mean needn't be the difference of the mean levels. A carrier counts as spread if under about half of it lies in a sphere of 15 atoms' volume. So small a cell can't hold a shallow, hydrogen-like state. A state with no unpaired electron is spin-restricted. Each method has its own state of each charge, which is the lowest that it found, except that one with a spread carrier has to be 0.7 eV lower to count, and one with a carrier trapped elsewhere 0.5 eV. Charges that weren't tried can be lower, as the film itself can trap further carriers. A bond is any contact within 0.45 Å of the covalent radii's sum that no third atom bridges at over 80°. Formation energies have the Fermi level at the method's own valence edge, and exchange atoms with graphite and fcc Al. They leave out what the glass itself gained, where undoing the defect shows a gain. If the C held all the change, its formal valence would be the charge plus 3. An atom's spin or share is that in its Voronoi cell.", "charges_tried": ["+1", "0", "−1"], "site": "2 of 6", "place_angstrom": [2.22, 7.5, 3.26], "bonds_of_the_Al_that_was_there_in_r2scan": "O at 1.70, O at 1.72, O at 1.78, O at 1.82 Å", "the_host_cells_atoms_by_number_of_bonds_in_r2scan": {"Al": {"4": 15, "5": 23, "6": 6}, "O": {"3": 53, "4": 13}}, "structure_before_relaxing_made_from_the_r2scan_host": {"lattice_angstrom": [[10.613, 0.201, -0.081], [0.205, 10.437, 0.081], [-0.082, 0.079, 10.507]], "positions_angstrom": {"Al1": [0.09, 1.56, 0.84], "Al2": [10.36, 4.73, 2.03], "Al3": [6.08, 9.12, 5.41], "Al4": [9.08, 7.19, 0.72], "Al5": [10.92, 10.19, 6.19], "Al6": [1.1, 4.56, 4.69], "Al7": [6.62, 8.23, 0.24], "Al8": [9.06, 8.56, 5.36], "Al9": [1.17, 6.33, 0.69], "Al10": [4.14, 3.89, 6.07], "Al11": [7.08, 5.2, 1.77], "Al12": [8.58, 2.74, 2.85], "Al13": [2.58, 0.48, 10.49], "Al14": [9.51, 4.34, 10.03], "Al15": [2.23, 0.08, 2.8], "Al16": [2.49, 2.92, 2.47], "Al17": [5.13, 1.25, 6.06], "Al18": [7.21, 7.86, 8.08], "Al19": [0.53, 5.56, 7.91], "Al20": [8.42, 10.6, 7.16], "Al21": [1.73, 3.21, 9.79], "Al22": [7.7, 0.56, 4.2], "Al23": [4.94, 3.39, 0.65], "Al24": [4.23, 6.46, 1.15], "Al25": [4.42, 6.78, 4.52], "Al26": [8.57, 10.39, 1.24], "Al27": [3.4, 0.84, 7.99], "Al28": [3.11, 9.39, 5.75], "Al29": [7.22, 7.48, 3.51], "Al30": [3.38, 5.25, 9.05], "Al31": [4.31, 8.61, 8.99], "Al32": [5.32, 0.55, 1.58], "Al33": [9.28, 2.84, 5.79], "Al34": [1.35, 7.0, 5.89], "Al35": [0.6, 8.96, 0.97], "Al36": [8.89, 1.88, 8.99], "Al37": [0.77, 8.59, 8.83], "Al38": [8.07, 4.79, 7.88], "Al39": [5.87, 0.5, 9.29], "Al40": [1.98, 2.05, 5.36], "Al41": [5.67, 2.74, 3.42], "Al42": [5.21, 6.2, 7.2], "Al43": [8.29, 5.3, 4.63], "O44": [8.32, 8.74, 7.01], "O45": [2.55, 9.13, 3.89], "O46": [5.61, 7.96, 4.1], "O47": [4.9, 7.86, 0.37], "O48": [7.68, 9.16, 4.2], "O49": [2.32, 1.61, 3.64], "O50": [1.3, 4.11, 2.92], "O51": [4.42, 4.56, 7.69], "O52": [2.65, 3.84, 5.13], "O53": [8.09, 3.51, 9.12], "O54": [4.93, 5.49, 5.53], "O55": [3.56, 0.18, 1.6], "O56": [6.92, 5.65, 3.52], "O57": [7.93, 7.68, 9.81], "O58": [6.89, 6.04, 7.9], "O59": [4.64, 10.19, 5.4], "O60": [0.76, 0.08, 1.77], "O61": [8.58, 7.0, 4.72], "O62": [9.1, 1.82, 7.19], "O63": [3.36, 1.94, 6.51], "O64": [9.35, 4.43, 3.54], "O65": [6.83, 9.94, 0.89], "O66": [7.57, 0.63, 8.7], "O67": [8.4, 4.39, 6.17], "O68": [5.33, 2.82, 5.15], "O69": [6.1, 9.01, 8.99], "O70": [10.71, 7.76, 10.08], "O71": [4.14, 6.87, 8.51], "O72": [3.13, 7.54, 5.64], "O73": [3.75, 6.57, 2.88], "O74": [10.49, 2.8, 9.6], "O75": [10.85, 8.54, 5.49], "O76": [1.85, 2.16, 0.93], "O77": [9.48, 8.92, 1.32], "O78": [8.15, 2.31, 4.53], "O79": [1.4, 6.33, 4.22], "O80": [1.78, 4.55, 8.55], "O81": [2.77, 6.14, 10.64], "O82": [0.5, 5.4, 6.19], "O83": [0.35, 2.83, 5.37], "O84": [1.73, 7.82, 1.67], "O85": [5.88, 7.9, 6.69], "O86": [1.59, 0.27, 5.76], "O87": [7.36, 7.29, 1.71], "O88": [10.36, 6.49, 1.81], "O89": [0.6, 4.6, 0.35], "O90": [8.48, 0.91, 2.59], "O91": [5.16, 1.19, 7.84], "O92": [9.6, 5.42, 8.55], "O93": [9.32, 0.88, 0.03], "O94": [9.36, 10.47, 5.44], "O95": [4.26, 3.12, 2.33], "O96": [1.21, 7.22, 7.77], "O97": [6.96, 3.41, 2.33], "O98": [9.81, 3.02, 1.61], "O99": [6.74, 0.37, 5.86], "O100": [2.28, 1.61, 9.1], "O101": [5.49, 5.13, 0.93], "O102": [5.94, 1.0, 3.18], "O103": [5.6, 1.76, 0.26], "O104": [8.56, 5.19, 0.74], "O105": [3.3, 9.5, 7.62], "O106": [3.5, 3.78, 10.14], "O107": [4.25, 10.33, 9.73], "O108": [1.6, 9.6, 10.1], "O109": [10.49, 9.99, 7.86], "C110": [2.22, 7.5, 3.26]}}, "gap_in_hse06_ev": 5.55, "gap_in_r2scan_ev": 4.45, "levels": [{"charges": "+1/0", "above_valence_edge_in_hse06_ev": 4.91, "below_conduction_edge_in_hse06_ev": 0.64, "above_valence_edge_in_r2scan_ev": 3.9}, {"charges": "0/−1", "above_valence_edge_in_hse06_ev": 3.76, "below_conduction_edge_in_hse06_ev": 1.79, "above_valence_edge_in_r2scan_ev": 2.83}, {"charges": "+1/−1", "above_valence_edge_in_hse06_ev": 4.33, "below_conduction_edge_in_hse06_ev": 1.22, "above_valence_edge_in_r2scan_ev": 3.36}], "vertical_levels": [{"from_charge": "0", "to_charge": "+1", "above_valence_edge_in_hse06_ev": 1.95, "below_conduction_edge_in_hse06_ev": 3.61}, {"from_charge": "0", "to_charge": "−1", "above_valence_edge_in_hse06_ev": 6.49, "below_conduction_edge_in_hse06_ev": -0.94, "notes_on_hse06": ["Here it lies within the conduction band."]}], "u_by_charge_in_hse06_ev": {"0": -1.15}, "states_in_hse06": [{"charge": "+1", "unpaired_electrons": 0, "lowest_of_the_charges_tried_at_fermi_levels": "below 4.33 eV", "formation_energy_in_r2scan_ev": 3.17, "correction_included_in_hse06_ev": 0.12, "bonds_of_the_added_C": "O at 1.23, O at 1.29, O at 1.30 Å", "unpaired_electrons_tried_in_either_method": [0], "starts": {"HSE06": 2, "r²SCAN": 7}, "largest_force_ev_per_angstrom": 0.023, "relaxed_positions_of_atoms_that_moved_over_0.15_angstrom": {"Al6": [0.84, 4.23, 4.67], "Al8": [8.94, 8.58, 5.45], "Al10": [4.07, 4.03, 5.94], "Al12": [8.51, 2.52, 2.75], "Al14": [9.56, 4.44, 9.93], "Al19": [0.62, 5.53, 7.71], "Al20": [8.26, 10.66, 7.17], "Al25": [4.22, 6.85, 4.32], "Al28": [3.17, 9.41, 6.05], "Al31": [4.31, 8.57, 9.15], "Al34": [1.35, 7.13, 5.71], "Al35": [0.65, 8.91, 0.76], "Al37": [1.0, 8.48, 8.74], "O45": [2.07, 9.05, 3.58], "O50": [1.37, 4.26, 2.94], "O52": [2.54, 3.7, 5.13], "O54": [4.76, 5.62, 5.44], "O56": [7.07, 5.57, 3.47], "O60": [0.93, 0.11, 1.4], "O61": [8.44, 7.01, 4.87], "O63": [3.27, 1.78, 6.58], "O64": [9.71, 4.63, 3.78], "O70": [10.87, 7.73, 10.04], "O72": [3.07, 7.71, 5.53], "O73": [3.84, 6.31, 2.76], "O75": [10.7, 8.53, 5.5], "O76": [1.84, 2.34, 1.02], "O77": [9.57, 8.95, 1.18], "O79": [1.39, 6.97, 3.82], "O82": [0.67, 5.49, 5.92], "O83": [0.3, 2.65, 5.47], "O86": [1.58, 0.11, 5.69], "O90": [8.49, 0.75, 2.63], "O92": [9.68, 5.44, 8.39], "O93": [9.25, 1.04, 0.1], "O96": [1.3, 7.16, 7.61], "O98": [9.9, 2.98, 1.84], "O100": [2.23, 1.54, 9.25], "O105": [3.32, 9.5, 7.79], "O108": [1.9, 9.32, 10.06], "O109": [10.72, 9.96, 7.91], "C110": [1.71, 7.91, 3.1]}}, {"charge": "0", "unpaired_electrons": 1, "carriers": "on or beside the defect", "formation_energy_in_r2scan_ev": 7.07, "bonds_of_the_added_C": "O at 1.32, O at 1.36, O at 1.37, Al at 2.40 Å", "atoms_with_most_spin": [{"atom": "C110", "spin": 0.51}, {"atom": "O79", "spin": 0.16, "from_the_added_atom_angstrom": 1.3, "bonds": "C at 1.32, Al at 1.83 Å"}, {"atom": "O45", "spin": 0.1, "from_the_added_atom_angstrom": 1.4, "bonds": "C at 1.36, Al at 1.71 Å"}], "unpaired_electrons_tried_in_either_method": [1], "starts": {"HSE06": 2, "r²SCAN": 17}, "largest_force_ev_per_angstrom": 0.03, "relaxed_positions_of_atoms_that_moved_over_0.15_angstrom": {"Al3": [5.93, 9.11, 5.3], "Al6": [0.84, 4.28, 4.66], "Al8": [8.9, 8.58, 5.45], "Al10": [4.07, 4.1, 5.88], "Al12": [8.52, 2.51, 2.76], "Al13": [2.56, 0.32, 10.58], "Al14": [9.57, 4.45, 9.92], "Al19": [0.61, 5.53, 7.72], "Al20": [8.23, 10.67, 7.16], "Al24": [4.31, 6.29, 1.06], "Al25": [4.05, 6.89, 4.19], "Al27": [3.39, 0.87, 8.14], "Al28": [3.13, 9.45, 6.05], "Al29": [7.09, 7.4, 3.53], "Al31": [4.28, 8.58, 9.15], "Al34": [1.35, 7.14, 5.7], "Al35": [0.74, 8.84, 0.88], "Al37": [0.95, 8.46, 8.79], "Al42": [5.13, 6.33, 7.05], "O44": [8.28, 8.84, 7.12], "O45": [2.0, 9.1, 3.63], "O46": [5.46, 7.96, 3.99], "O48": [7.54, 9.15, 4.27], "O50": [1.37, 4.26, 2.93], "O51": [4.38, 4.64, 7.53], "O52": [2.53, 3.72, 5.12], "O54": [4.66, 5.71, 5.39], "O56": [7.06, 5.55, 3.46], "O60": [0.98, 0.11, 1.36], "O61": [8.38, 7.02, 4.87], "O63": [3.25, 1.79, 6.58], "O64": [9.7, 4.64, 3.78], "O70": [10.86, 7.7, 10.1], "O72": [3.06, 7.76, 5.62], "O73": [4.03, 6.03, 2.7], "O75": [10.66, 8.51, 5.53], "O76": [1.84, 2.37, 1.01], "O77": [9.61, 8.96, 1.2], "O79": [1.52, 6.88, 3.9], "O82": [0.65, 5.49, 5.94], "O83": [0.29, 2.68, 5.46], "O84": [1.86, 7.76, 1.82], "O90": [8.48, 0.74, 2.64], "O92": [9.66, 5.45, 8.39], "O93": [9.24, 1.06, 0.11], "O98": [9.91, 2.97, 1.85], "O100": [2.21, 1.51, 9.26], "O101": [5.64, 5.02, 0.73], "O104": [8.67, 5.1, 0.8], "O105": [3.34, 9.53, 7.79], "O106": [3.57, 3.74, 10.0], "O108": [1.94, 9.25, 10.08], "O109": [10.7, 9.94, 7.95], "C110": [2.09, 7.82, 3.18]}}, {"charge": "−1", "unpaired_electrons": 0, "carriers": "on or beside the defect", "lowest_of_the_charges_tried_at_fermi_levels": "above 4.33 eV", "formation_energy_in_r2scan_ev": 9.9, "correction_included_in_hse06_ev": 0.35, "bonds_of_the_added_C": "O at 1.26, O at 1.27, Al at 1.99 Å", "other_minima": [{"uncorrected_energy_over_this_in_hse06_ev": 0.48, "unpaired_electrons": 0}], "unpaired_electrons_tried_in_either_method": [0, 2], "starts": {"HSE06": 2, "r²SCAN": 24}, "largest_force_ev_per_angstrom": 0.027, "relaxed_positions_of_atoms_that_moved_over_0.15_angstrom": {"Al2": [10.52, 4.77, 2.04], "Al3": [5.93, 8.94, 5.29], "Al5": [10.96, 10.42, 5.84], "Al6": [1.24, 4.82, 4.5], "Al9": [1.33, 6.25, 0.54], "Al10": [4.04, 4.11, 5.92], "Al12": [8.47, 2.48, 2.72], "Al13": [2.58, 0.63, 10.62], "Al15": [2.11, 0.09, 3.04], "Al16": [2.59, 2.93, 2.34], "Al19": [0.61, 5.65, 7.76], "Al20": [8.23, 10.68, 7.18], "Al22": [7.56, 0.53, 4.26], "Al23": [5.03, 3.34, 0.51], "Al24": [4.26, 6.25, 1.12], "Al25": [3.92, 6.76, 4.21], "Al27": [3.35, 0.79, 8.14], "Al28": [3.19, 9.54, 6.06], "Al29": [7.11, 7.27, 3.63], "Al30": [3.46, 5.17, 8.93], "Al31": [4.35, 8.5, 9.15], "Al33": [9.23, 2.63, 5.82], "Al34": [1.45, 7.21, 5.74], "Al36": [8.76, 1.94, 9.08], "Al37": [1.16, 8.77, 8.69], "Al42": [5.23, 6.28, 7.07], "Al43": [8.72, 5.35, 4.71], "O44": [8.39, 8.86, 7.19], "O45": [2.67, 8.75, 3.08], "O46": [5.46, 7.79, 4.05], "O48": [7.5, 9.12, 4.33], "O49": [2.36, 1.75, 3.58], "O50": [1.58, 4.25, 2.75], "O52": [2.4, 3.7, 5.36], "O54": [4.68, 5.68, 5.46], "O55": [3.51, 0.3, 1.72], "O56": [7.38, 5.45, 3.52], "O60": [0.65, 0.16, 1.92], "O61": [8.44, 7.03, 4.96], "O62": [8.91, 1.81, 7.31], "O63": [3.13, 1.4, 6.47], "O64": [10.08, 4.76, 3.82], "O65": [6.77, 9.85, 1.01], "O67": [8.61, 4.3, 6.17], "O68": [5.08, 2.83, 5.12], "O70": [11.16, 7.9, 10.04], "O72": [3.15, 7.9, 5.65], "O73": [4.47, 5.86, 2.77], "O75": [10.77, 8.6, 5.29], "O77": [9.48, 8.89, 1.17], "O79": [2.13, 6.29, 4.33], "O81": [2.9, 6.0, 10.43], "O82": [0.49, 5.58, 6.02], "O83": [0.22, 1.81, 5.6], "O84": [2.4, 7.04, 1.82], "O86": [1.71, -0.11, 4.96], "O88": [10.51, 6.55, 1.68], "O90": [8.4, 0.72, 2.65], "O93": [9.17, 1.03, 0.17], "O94": [9.21, 10.49, 5.47], "O95": [4.34, 3.04, 2.18], "O96": [1.3, 7.28, 7.65], "O98": [9.89, 3.02, 1.88], "O99": [6.69, 0.59, 5.91], "O101": [5.7, 5.0, 0.63], "O104": [8.68, 5.15, 0.83], "O105": [3.19, 9.44, 7.88], "O106": [3.56, 3.68, 10.03], "O108": [1.58, 9.84, 10.21], "O109": [11.08, 10.15, 7.55], "C110": [1.99, 8.18, 2.17]}}]}